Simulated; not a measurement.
{"title": "Infrared bands before and after a step. First ligand exchange, on aminated monoclinic HfO₂(001), with 3.8 bridging NH₂ and 3.8 bridging OH per nm²: SiMe₃(NMe₂) binds at N–H and loses NMe₂ as HNMe₂", "sort": "first ligand exchange", "process": "Steps of this sort occur in an inhibitor's adsorption for area-selective deposition. These molecules and this surface are one of many combinations that were calculated for comparison, and need not be a working process.", "equation": "N–H* + SiMe₃(NMe₂) → N–SiMe₃* + HNMe₂", "notation": "A star marks what is bound to the surface. Me is methyl and NMe₂ is dimethylamido.", "surface": "aminated monoclinic HfO₂(001), with 3.8 bridging NH₂ and 3.8 bridging OH per nm²", "molecules": ["SiMe₃(NMe₂), (dimethylamino)trimethylsilane (DMATMS)", "HNMe₂, dimethylamine"], "series": [{"series": "on several surfaces: SiMe₃(NMe₂) binds at X–H and loses NMe₂ as HNMe₂", "what_changes": "the surface", "here": "aminated monoclinic HfO₂(001), with 3.8 bridging NH₂ and 3.8 bridging OH per nm²"}], "method": {"structures": "The slab was cut from the bulk crystal, with 4 trilayers, of which the lowest is held. NH₃ was split on it, at places that were sought with the learned potential PET-MAD and ranked in r²SCAN+rVV10. Its back has the same ending, which is held too. The cell has r²SCAN+rVV10's own lattice constants. A learned potential (or in a few steps a rule) proposed the step's product, and r²SCAN+rVV10 in our DFT code relaxed it and the surface before the step. Lower forms may exist. The periodic cell is 10.18 by 10.37 Å at 90°, with about 10 Å of vacuum along z. For this record each method relaxed all but the 40 held atoms again, in that same cell, by our quasi-Newton optimiser on VASP's forces, to 0.015 eV/Å unless a doubt says otherwise.", "dft": "Plane-wave PAW DFT in VASP 6.6.1, with a cutoff of 520 eV, the Γ point alone, Gaussian smearing of 0.01 eV, a dipole correction, and no spin unless a note says so. A value is r²SCAN+rVV10's unless it names another method.", "vibrations": "Each method's force constants are from central differences of its forces, at ±0.03 Å, or ±0.015 Å for an H on C, N, O, F or another H. Only the atoms whose positions are listed move: the added and the reacting groups, some other groups whose bond to H the step stretches, shortens or turns, and some of the atoms that hold them. The others are held in place, and atoms that a translation of the slab relates share their constants.", "bands": "A band gathers nearby modes with one assignment, and gives their summed intensity and their mean wavenumber, weighted by the intensities of r²SCAN+rVV10's modes. Another method's modes, and those with every moving H replaced by D, are matched by overlap, and left out where that is poor. Modes under 300 cm⁻¹ aren't given, nor the slab's own, nor most that are dark because like groups move out of phase. A band's coupling is the kinetic energy that the held neighbours would have as free masses, as a share of its own. It's stated from 4%, where the band is less sure, and the band is left out from 8%, or from 30% for a ligand's own motion. Some that are given still lie among the slab's own phonons, and would mix with them.", "assignments": "Our code makes the assignments, by each bond's share of the potential energy and the bends' kinetic energies. Shares are rough for bends, and for bonds in a ring or a bridge, so a name with a share under half is unsure too. “On” lists a group's bonded neighbours, and a dash says nothing of a bond's order. Symmetric and antisymmetric compare a bridge's bonds to like atoms, and otherwise the like bonds of the atom that is named first. A skeletal bend changes the directions of the named atom's bonds to heavy atoms. Its share is scaled down above 1100 cm⁻¹, where such motion is mostly recoil. A group is called hydrogen-bonded if its H points towards a C, N, O or F within 2.2 Å, and weakly so within 2.6 Å. Those limits are 2.3 and 2.9 Å for a heavier chalcogen or halogen, and 1.8 and 2.05 Å for a hydride. A force constant is the Cartesian one between the bond's two atoms, along the bond, and not a valence one.", "intensities": "An intensity is the usual double-harmonic one, per mole of cells, for only the named directions of the field. The normal one is from the slope of the whole cell's dipole, so it includes the slab's screening, and is that for a field in the vacuum. That slope is found from the forces in fields of ±0.1 V/Å in PBEsol, and otherwise from the displacements. The in-plane one sums both directions, from PBEsol's Born charges by perturbation theory, with no dipole correction. These are rough on so few k-points, and what their sum misses zero by is taken off the slab's own heavy atoms.", "anharmonicity": "“With anharmonicity” is an estimate for stretches of H, which takes each bond as a Morse oscillator whose exponent is from DFT's forces at ±0.06 Å, with one exponent for all of a carbon's H. It's rough for hydrogen-bonded groups."}, "known_errors": ["Against 27 measured bands of groups on oxides and nitrides, mostly as powders or films, r²SCAN+rVV10's wavenumbers (with anharmonicity for stretches of H, and otherwise harmonic) are a median 1.5% off, or 27 cm⁻¹, with 11 too high. 25 are within 6%, and the worst is 9% off. Of 24 differences of 20 cm⁻¹ or more between like bands, 19 have the right sign, and their median error is 60%. 2 more measured bands couldn't be matched with a calculated one. 1 hadn't finished, and couldn't turn the verdict. That missed our marks, which were a median of 2.5%, nine in ten within 6%, four signs in five, and differences to 50%.", "Intensities weren't checked on surfaces. In 21 measured bands of 8 small gases, r²SCAN+rVV10's are a median 18% off, and lie between 0.7 and 1.6 times the measured ones, which are themselves unsure by 10 to 20%.", "The former's intensities of over 10 km/mol changed by a median of under 1% (at most 87%).", "The former's intensities of over 10 km/mol changed by a median 3% (at most 25%).", "Wavenumbers are unscaled, and are for this one structure at rest, with its periodic images moving in phase. Overtones, Fermi resonances, line widths, temperature, other conformers and sites, and coupling to groups that are held are all left out."], "before_the_step": {"moving_atoms": "NH₃O", "modes_given": "8 of 15", "bands": [{"assignment": "antisymmetric N–H stretch of NH₂ on two Hf", "at": "N117", "modes": 1, "harmonic_per_cm": {"r²SCAN+rVV10": 3556, "rev-vdW-DF2": 3456, "PBEsol": 3483}, "with_anharmonicity_per_cm": 3399, "harmonic_with_D_per_cm": 2617, "normal_intensity_km_per_mol": {"r²SCAN+rVV10": 1.3, "rev-vdW-DF2": 1.2, "PBEsol": 1.9}, "bond_Å": {"r²SCAN+rVV10": 1.014, "rev-vdW-DF2": 1.023, "PBEsol": 1.024}, "force_constant_eV_per_Å2": 40.9}, {"assignment": "symmetric N–H stretch of NH₂ on two Hf", "at": "N117", "modes": 1, "harmonic_per_cm": {"r²SCAN+rVV10": 3474, "rev-vdW-DF2": 3378, "PBEsol": 3397}, "with_anharmonicity_per_cm": 3316, "harmonic_with_D_per_cm": 2512, "normal_intensity_km_per_mol": {"r²SCAN+rVV10": 1.4, "rev-vdW-DF2": 1.4, "PBEsol": 1.7}, "in_plane_intensity_km_per_mol": {"PBEsol": 0.3}, "bond_Å": {"r²SCAN+rVV10": 1.014, "rev-vdW-DF2": 1.023, "PBEsol": 1.024}, "force_constant_eV_per_Å2": 40.9}, {"assignment": "O–H stretch of hydrogen-bonded OH on two Hf", "at": "O105", "modes": 1, "harmonic_per_cm": {"r²SCAN+rVV10": 3078, "rev-vdW-DF2": 2908, "PBEsol": 2805}, "with_anharmonicity_per_cm": 2759, "harmonic_with_D_per_cm": 2246, "normal_intensity_km_per_mol": {"r²SCAN+rVV10": 1.5, "rev-vdW-DF2": 1.2, "PBEsol": 1.2}, "bond_Å": {"r²SCAN+rVV10": 0.997, "rev-vdW-DF2": 1.011, "PBEsol": 1.02}, "force_constant_eV_per_Å2": 33.4, "hydrogen_bond": "1.70 Å from H to O"}, {"assignment": "scissor of NH₂ on two Hf", "at": "N117", "modes": 1, "harmonic_per_cm": {"r²SCAN+rVV10": 1558, "rev-vdW-DF2": 1516, "PBEsol": 1485}, "harmonic_with_D_per_cm": 1147}, {"assignment": "bend of OH on two Hf", "at": "O105", "modes": 1, "harmonic_per_cm": {"r²SCAN+rVV10": 1212, "rev-vdW-DF2": 1197, "PBEsol": 1204}, "harmonic_with_D_per_cm": 874, "normal_intensity_km_per_mol": {"r²SCAN+rVV10": 0.2, "rev-vdW-DF2": 0.2, "PBEsol": 0.1}}, {"assignment": "bend of OH on two Hf", "at": "O105", "modes": 1, "harmonic_per_cm": {"r²SCAN+rVV10": 836, "rev-vdW-DF2": 834, "PBEsol": 877}, "harmonic_with_D_per_cm": 604}, {"assignment": "wag of NH₂ on two Hf", "at": "N117", "share_percent": 78, "mixed_with": "twist of NH₂ on two Hf (20%)", "modes": 1, "harmonic_per_cm": {"r²SCAN+rVV10": 728, "rev-vdW-DF2": 711, "PBEsol": 688}, "harmonic_with_D_per_cm": 564, "normal_intensity_km_per_mol": {"r²SCAN+rVV10": 1.1, "rev-vdW-DF2": 1.2, "PBEsol": 1.5}}, {"assignment": "twist of NH₂ on two Hf", "at": "N117", "share_percent": 69, "mixed_with": "wag of NH₂ on two Hf (24%)", "coupling_percent": 6, "modes": 1, "harmonic_per_cm": {"r²SCAN+rVV10": 689, "rev-vdW-DF2": 668, "PBEsol": 664}, "harmonic_with_D_per_cm": 498, "normal_intensity_km_per_mol": {"r²SCAN+rVV10": 0.2, "rev-vdW-DF2": 0.2, "PBEsol": 0.1}}], "strongest_left_out_for_their_coupling": ["antisymmetric Hf–O stretch of OH on two Hf", "Hf–N stretch of NH₂ on two Hf", "rock of NH₂ on two Hf", "Hf–O stretch of OH on two Hf"], "agreement": "rev-vdW-DF2's wavenumbers lie a mean 2.6% below r²SCAN+rVV10's, and it agrees on the order of 4 of 4 pairs of bands 20 to 200 cm⁻¹ apart. PBEsol's wavenumbers lie a mean 2.8% below r²SCAN+rVV10's, and it agrees on the order of 4 of 4 pairs of bands 20 to 200 cm⁻¹ apart.", "positions_Å": "O105 5.61 4.45 15.42; H109 6.23 5.17 15.72; N117 8.07 9.01 16.29; H121 8.73 8.31 16.61; H126 7.55 9.31 17.10"}, "after_the_step": {"moving_atoms": "Hf₂SiC₃H₁₁NO", "modes_given": "33 of 57", "bands": [{"assignment": "N–H stretch of weakly hydrogen-bonded NH on two Hf and Si", "at": "N117", "modes": 1, "harmonic_per_cm": {"r²SCAN+rVV10": 3393, "rev-vdW-DF2": 3288, "PBEsol": 3280}, "with_anharmonicity_per_cm": 3232, "harmonic_with_D_per_cm": 2475, "bond_Å": {"r²SCAN+rVV10": 1.023, "rev-vdW-DF2": 1.033, "PBEsol": 1.036}, "force_constant_eV_per_Å2": 37.8, "hydrogen_bond": "2.33 Å from H to O"}, {"assignment": "antisymmetric C–H stretch of CH₃ on Si", "at": "C130 C134 C138", "modes": 6, "harmonic_per_cm": {"r²SCAN+rVV10": 3087, "rev-vdW-DF2": 3003, "PBEsol": 3032}, "range_per_cm": [3074, 3103], "with_anharmonicity_per_cm": 2958, "harmonic_with_D_per_cm": 2283, "normal_intensity_km_per_mol": {"r²SCAN+rVV10": 32, "rev-vdW-DF2": 30, "PBEsol": 18}, "in_plane_intensity_km_per_mol": {"PBEsol": 34}, "bond_Å": {"r²SCAN+rVV10": 1.095, "rev-vdW-DF2": 1.103, "PBEsol": 1.104}, "force_constant_eV_per_Å2": 29.9}, {"assignment": "O–H stretch of hydrogen-bonded OH on two Hf", "at": "O105", "modes": 1, "harmonic_per_cm": {"r²SCAN+rVV10": 3010, "rev-vdW-DF2": 2835, "PBEsol": 2722}, "with_anharmonicity_per_cm": 2674, "harmonic_with_D_per_cm": 2197, "bond_Å": {"r²SCAN+rVV10": 1.0, "rev-vdW-DF2": 1.015, "PBEsol": 1.025}, "force_constant_eV_per_Å2": 32.1, "hydrogen_bond": "1.67 Å from H to O"}, {"assignment": "symmetric C–H stretch of CH₃ on Si", "at": "C130 C134 C138", "modes": 3, "harmonic_per_cm": {"r²SCAN+rVV10": 3000, "rev-vdW-DF2": 2923, "PBEsol": 2943}, "range_per_cm": [2997, 3004], "with_anharmonicity_per_cm": 2871, "harmonic_with_D_per_cm": 2156, "normal_intensity_km_per_mol": {"r²SCAN+rVV10": 1.7, "rev-vdW-DF2": 2.0, "PBEsol": 3.0}, "in_plane_intensity_km_per_mol": {"PBEsol": 20}, "bond_Å": {"r²SCAN+rVV10": 1.095, "rev-vdW-DF2": 1.104, "PBEsol": 1.104}, "force_constant_eV_per_Å2": 29.8}, {"assignment": "antisymmetric deformation of CH₃ on Si", "at": "C130 C134 C138", "modes": 6, "harmonic_per_cm": {"r²SCAN+rVV10": 1451, "rev-vdW-DF2": 1410, "PBEsol": 1387}, "range_per_cm": [1431, 1462], "by_field_per_cm": {"normal": 1459, "in_plane": 1444}, "harmonic_with_D_per_cm": 1047, "normal_intensity_km_per_mol": {"r²SCAN+rVV10": 6.0, "rev-vdW-DF2": 5.5, "PBEsol": 6.8}, "in_plane_intensity_km_per_mol": {"PBEsol": 8.5}}, {"assignment": "umbrella of CH₃ on Si", "at": "C130 C134 C138", "modes": 3, "harmonic_per_cm": {"r²SCAN+rVV10": 1253, "rev-vdW-DF2": 1226, "PBEsol": 1196}, "range_per_cm": [1251, 1261], "by_field_per_cm": {"normal": 1260, "in_plane": 1252}, "harmonic_with_D_per_cm": 999, "normal_intensity_km_per_mol": {"r²SCAN+rVV10": 12, "rev-vdW-DF2": 11, "PBEsol": 14}, "in_plane_intensity_km_per_mol": {"PBEsol": 110}}, {"assignment": "bend of OH on two Hf", "at": "O105", "modes": 1, "harmonic_per_cm": {"r²SCAN+rVV10": 1227, "rev-vdW-DF2": 1212, "PBEsol": 1222}, "harmonic_with_D_per_cm": 884, "normal_intensity_km_per_mol": {"r²SCAN+rVV10": 0.2, "rev-vdW-DF2": 0.2, "PBEsol": 0.3}}, {"assignment": "bend of NH on two Hf and Si", "at": "N117", "modes": 1, "harmonic_per_cm": {"r²SCAN+rVV10": 1133, "rev-vdW-DF2": 1105, "PBEsol": 1080}, "in_plane_intensity_km_per_mol": {"PBEsol": 1.9}}, {"assignment": "rock of CH₃ on Si", "at": "C130 C134 C138", "share_percent": 56, "modes": 3, "harmonic_per_cm": {"r²SCAN+rVV10": 861, "rev-vdW-DF2": 842, "PBEsol": 831}, "range_per_cm": [845, 880], "by_field_per_cm": {"normal": 880, "in_plane": 850}, "harmonic_with_D_per_cm": 746, "normal_intensity_km_per_mol": {"r²SCAN+rVV10": 140, "rev-vdW-DF2": 130, "PBEsol": 130}, "in_plane_intensity_km_per_mol": {"PBEsol": 360}}, {"assignment": "bend of OH on two Hf", "at": "O105", "share_percent": 45, "mixed_with": "rock of CH₃ on Si (45%)", "modes": 1, "harmonic_per_cm": {"r²SCAN+rVV10": 853, "rev-vdW-DF2": 836}, "normal_intensity_km_per_mol": {"r²SCAN+rVV10": 0.3, "rev-vdW-DF2": 1.0}}, {"assignment": "bend of NH on two Hf and Si", "at": "N117", "share_percent": 54, "mixed_with": "Si–N stretch of NH on two Hf and Si (22%); rock of CH₃ on Si (19%)", "modes": 2, "harmonic_per_cm": {"r²SCAN+rVV10": 812, "rev-vdW-DF2": 790, "PBEsol": 775}}, {"assignment": "rock of CH₃ on Si", "at": "C130 C134 C138", "share_percent": 64, "mixed_with": "antisymmetric Si–C stretch of CH₃ on Si (20%)", "modes": 2, "harmonic_per_cm": {"r²SCAN+rVV10": 755, "rev-vdW-DF2": 740, "PBEsol": 729}, "range_per_cm": [751, 759], "harmonic_with_D_per_cm": 620, "normal_intensity_km_per_mol": {"r²SCAN+rVV10": 0.8, "rev-vdW-DF2": 1.1, "PBEsol": 0.9}}, {"assignment": "antisymmetric Si–C stretch of CH₃ on Si", "at": "C130 C134 C138", "share_percent": 62, "mixed_with": "rock of CH₃ on Si (34%)", "modes": 2, "harmonic_per_cm": {"r²SCAN+rVV10": 687, "rev-vdW-DF2": 669, "PBEsol": 665}, "harmonic_with_D_per_cm": 562, "normal_intensity_km_per_mol": {"r²SCAN+rVV10": 0.1, "rev-vdW-DF2": 0.2, "PBEsol": 0.0}, "in_plane_intensity_km_per_mol": {"PBEsol": 1.9}, "bond_Å": {"r²SCAN+rVV10": 1.871, "rev-vdW-DF2": 1.883, "PBEsol": 1.876}, "force_constant_eV_per_Å2": 14.5}, {"assignment": "symmetric Si–C stretch of CH₃ on Si", "at": "C130 C134 C138", "modes": 1, "harmonic_per_cm": {"r²SCAN+rVV10": 619, "rev-vdW-DF2": 601, "PBEsol": 608}, "harmonic_with_D_per_cm": 547, "normal_intensity_km_per_mol": {"r²SCAN+rVV10": 0.0, "rev-vdW-DF2": 0.0, "PBEsol": 0.0}, "bond_Å": {"r²SCAN+rVV10": 1.871, "rev-vdW-DF2": 1.882, "PBEsol": 1.876}, "force_constant_eV_per_Å2": 14.5}], "strongest_left_out_for_their_coupling": ["antisymmetric Hf–O stretch of OH on two Hf", "skeletal bend at Si on three C and N", "Hf–O stretch of OH on two Hf"], "agreement": "rev-vdW-DF2's wavenumbers lie a mean 2.7% below r²SCAN+rVV10's, and it agrees on the order of 18 of 18 pairs of bands 20 to 200 cm⁻¹ apart. PBEsol's wavenumbers lie a mean 3.6% below r²SCAN+rVV10's, and it agrees on the order of 14 of 15 pairs of bands 20 to 200 cm⁻¹ apart."}, "difference_spectrum": {"about": "r²SCAN+rVV10's harmonic spectrum of the moving groups alone, after the step less before, for a field along the normal, with Gaussian lines 20 cm⁻¹ wide at half height. These are its largest peaks above 950 cm⁻¹ that come from the bands given, each as the km/mol of one line of the same height. A band that only shifts makes a loss beside a gain, though one of the two can be too low or too weak to be listed. Gases aren't included. Nor are any groups that were held, whose intensities can change by as much or more, as an adsorbate screens or turns them.", "peaks": [{"per_cm": 3556, "loss": 1.3, "mostly": "antisymmetric N–H stretch of NH₂ on two Hf"}, {"per_cm": 3474, "loss": 1.4, "mostly": "symmetric N–H stretch of NH₂ on two Hf"}, {"per_cm": 3393, "mostly": "N–H stretch of weakly hydrogen-bonded NH on two Hf and Si"}, {"per_cm": 3082, "gain": 19, "mostly": "antisymmetric C–H stretch of CH₃ on Si"}, {"per_cm": 3008, "mostly": "O–H stretch of hydrogen-bonded OH on two Hf"}, {"per_cm": 1558, "mostly": "scissor of NH₂ on two Hf"}, {"per_cm": 1462, "gain": 5.3, "mostly": "antisymmetric deformation of CH₃ on Si"}, {"per_cm": 1261, "gain": 12, "mostly": "umbrella of CH₃ on Si"}, {"per_cm": 1133, "mostly": "bend of NH on two Hf and Si"}], "held_groups": "By PBEsol's forces in fields of ±0.1 V/Å, and with each bond as a local mode, the held bonds' stretches' summed normal intensity goes from 13 to 9 km/mol for 6 N–H and from 3 to 2 km/mol for 3 O–H."}, "run_times": ["r²SCAN+rVV10 relaxation in VASP, after a rough warm-up in PBEsol, 2 runs (128 to 140 atoms): 1,429 to 2,354 s each on 32 vCPUs (AMD EPYC).", "r²SCAN+rVV10 force constants and dipole derivatives by finite differences in VASP, after a rough warm-up in PBEsol, 7 runs (128 to 140 atoms): 3,004 to 9,138 s each on 32 vCPUs (AMD EPYC, Intel Xeon).", "rev-vdW-DF2 relaxation in VASP, after a rough warm-up in PBEsol, 2 runs (128 to 140 atoms): 1,233 to 2,018 s each on 16 vCPUs (AMD EPYC).", "rev-vdW-DF2 force constants and dipole derivatives by finite differences in VASP, after a rough warm-up in PBEsol, 5 runs (128 to 140 atoms): 2,407 to 9,614 s each on 16 vCPUs (AMD EPYC).", "PBEsol relaxation in VASP, after a rough warm-up in PBEsol, 2 runs (128 to 140 atoms): 1,445 to 1,724 s each on 16 vCPUs (AMD EPYC).", "PBEsol force constants and dipole derivatives by finite differences in VASP, after a rough warm-up in PBEsol, 5 runs (128 to 140 atoms): 1,705 to 5,901 s each on 16 vCPUs (AMD EPYC, Intel Xeon).", "PBEsol Born charges by perturbation theory in VASP, after a rough warm-up in PBEsol, 2 runs (128 to 140 atoms): 2,930 to 4,629 s each on 16 vCPUs (AMD EPYC).", "PBEsol forces in two fields along the normal in VASP, after a rough warm-up in PBEsol, 2 runs (128 to 140 atoms): 567 to 643 s each on 16 vCPUs (AMD EPYC, Intel Xeon)."]}